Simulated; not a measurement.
{"formula": "MnPdZn2", "space_group": "I4/mmm", "property": "magnetocrystalline anisotropy and orbital moments", "method": {"name": "r²SCAN with spin–orbit coupling, in the projected form, by second variation, summed by tetrahedra", "program": "dft", "known_error": "On 20 ferromagnetic metals in our tests, given their measured structures and orders, it had the measured easy direction for 16 and the anisotropy constant within a factor of two for 10, but another order can reverse its sign. r²SCAN has no unique form for spins that can tilt. On 60 random magnets with small cells, in the DFT code but with smearing, older PAW data and coarser k-meshes, the spin–orbit part in its multicollinear form, which we trust less, differed from the projected form's by a median of 21%, and had the other sign for 6. In the projected form, second variation came within 10% of self-consistent runs for 56 of the 58 of those that had both."}, "notes": ["In the calculated order, spins are opposed in half of the Mn–Mn pairs at 3.87 Å and in half at 4.68 Å. The real crystal's pattern can be another.", "The anisotropy is for 0 K, and includes the dipolar energy. We haven't tested the orbital moments against measurements.", "The remaining notes are on the crystal's structure and ground state.", "r²SCAN can give a metal moments that are too large, or that the real one lacks, and can choose the wrong order."], "caution": "Some of these results are doubtful; see the notes after them.", "values": {"anisotropy_constant_MJ_per_m3": 0.14, "anisotropy_energy_meV_per_magnetic_atom": 0.051, "easy_axis": "a", "hard_axis": "b", "direction_is_clear_of_the_k_point_error": true, "orbital_moments_μB": {"spins along a": {"Mn": 0.011, "Pd": 0.002}, "spins along c": {"Mn": 0.011, "Pd": 0.003}}}, "structure": {"cell": {"a": 3.867, "c": 7.594}, "sites": [["Mn", "2a", 0, 0, 0], ["Pd", "2b", 0, 0, 0.5], ["Zn", "4d", 0, 0.5, 0.25]], "relaxed_in": "r²SCAN", "starting_structure": "a calculated one from the Open Quantum Materials Database"}, "ground_state": {"method": "r²SCAN", "program": "dft", "energy_above_hull_meV_per_atom": 0, "magnetic_order": "antiferromagnetic"}, "notes_on_the_results": {"notes": ["Spin–orbit coupling is added to the collinear state by second variation. In r²SCAN the spin moments within atomic spheres are Mn ±4.00 μB.", "The easiest direction is a. Spins along c cost 0.051 meV per magnetic atom more, and along b, the hardest, 0.263. The barrier between the first two is K = 0.145 MJ/m³, to within about 0.028 from the k-points and how they are summed. The order has less symmetry than the crystal, and this is for the domain whose spins are reversed by the shortest step along b and kept by that along a.", "In meV per magnetic atom, the energy along c less that along a is made of +0.0178 from spin–orbit coupling in second variation with smearing, +0.0063 from removing the smearing and +0.0273 from the dipolar fields between the atoms (without a sample's shape). Half the change in each element's spin–orbit energy is Mn −0.0970, Pd +0.1509, Zn −0.0395. That splits what two elements cause together equally between them, and would add up to the first part if second order were exact.", "Orbital moments are means over a site's atoms, projected on orthogonalised (Löwdin) atomic orbitals, in second variation, and positive where parallel to the atom's spin.", "The elements' parts nearly cancel, so second variation may be far off a self-consistent result.", "The dipolar part is summed over the spin density of the run without spin–orbit coupling. It leaves out each atom's field on itself, taking an atom to be all the points that lie nearest to it. With touching spheres as the atoms, it would be +0.0255 meV per magnetic atom, in place of +0.0273.", "In its projected form, r²SCAN sees the spin density only along the direction that is being tested, so a tilt of the spins away from that direction has no exchange field.", "The finest k-mesh has 2,000 points. The directions' energies are summed on it by tetrahedra, which have no smearing but converge more slowly with the k-mesh. The density, the spin and orbital moments and the elements' shares have a Gaussian smearing of 0.1 eV. The PAW data and the cutoff, of 528 eV, are the defaults of the DFT code.", "The remaining notes are on the crystal's structure and ground state.", "In its magnetic order, a distortion strains the crystal by up to 1.9% and shifts atoms by up to 0.03 Å, which is averaged out in the structure that is given."]}, "run_times": {"this_property": ["r²SCAN single point (16 atoms, 250 k-points, spin-polarised): 22 s on 8 vCPUs (Intel Xeon).", "NumPy and SciPy, dipolar sum over the spin density: 4 s on 8 vCPUs (Intel Xeon).", "r²SCAN single point with force-theorem magnetic anisotropy, continued from the converged state (16 atoms, 250 k-points, 2,000-point k-mesh for the non-self-consistent bands, spin-polarised): 7.5 min on 8 vCPUs (Intel Xeon).", "Together these used 63 vCPU-minutes."]}}